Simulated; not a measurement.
{"material": "amorphous SiO₂/largely crystalline HfO₂ with an oxide layer of 75% Nb and 25% Ta", "family": "dipole layers between amorphous silica and largely crystalline hafnia", "design": {"dopant": "Ta", "codopant": "Nb", "share": 75}, "added_cations_1e14_per_cm2": {"Nb": 5.44, "Ta": 1.81}, "method": "Learned potentials made this structure. NEP89 quenched the two films, and PET-MAD relaxed them, and then, with every mass set to 25 u, melted the middle of the stack at 5000 K, held it at 3200 K for 4.5 ps, cooled it to 1400 K in 9 ps and then to 100 K, and relaxed it. r²SCAN at 500 eV (PAW, Γ point, dipole correction) then relaxed it for up to 12 steps, towards 0.12 eV/Å. Atoms tagged 0 stayed where the potentials put them, and those tagged 2 moved as one body. The undoped stacks' and crystalline oxides' values were calculated beforehand in the DFT code, with the same PAW files. A threshold shift is the vacuum step of a blank, which is the same stack with a layer of HfO₂, less this stack's.", "check_against_measurements": "This method missed its check: for six elements, differences between mean shifts were 0.32 V off, where 0.25 was allowed and predicting no change gives 0.44. That supports a large change's direction, and not its size. The other quantities are unchecked. No measured shift was compared for Nb.", "limits": "There is no silicon channel, gate metal or fixed charge, and the layer was put at the interface by hand. The potentials have no explicit long-range electrostatics. PET-MAD's energies favour large dipoles more than r²SCAN's do, so it probably exaggerates differences between layers. The slab's free faces can set its gap. The melt's height is fixed by an assumed volume for each oxide, which the added thickness mostly repeats.", "note": "This is one small glass. Its step scatters from glass to glass by 0.6 to 1.2 V, depending on the layer, so only the mean of many is a prediction. A state's shares are as the DFT code divides it among the atoms, and another division would give other shares.", "zero_of_the_shifts": "The blank only adds HfO₂ to HfO₂, which should shift nothing, yet its vacuum step lies 0.26 ± 0.05 V from that of the stack with no layer, for an unknown cause. So the zero of these shifts is unsure by about that much, and those from the blank were mostly more negative than the measured ones.", "threshold_shift_of_all_cells_V": {"mean": -0.292, "standard_error": 0.065, "cells": 128, "mean_from_the_stack_with_no_layer": -0.027}, "r2SCAN": {"vacuum_step_hafnia_less_silica_eV": -1.785, "slab_gap_eV": 3.554, "highest_filled_state_shares": {"O": 0.95, "Si": 0.0, "Hf": 0.04, "Nb": 0.01, "Ta": 0.0}, "lowest_empty_state_shares": {"O": 0.34, "Si": 0.0, "Hf": 0.07, "Nb": 0.56, "Ta": 0.02}, "threshold_shift_V": -0.214, "largest_force_left_eV_per_angstrom": 0.103, "dopants": {"Nb": {"effective_coordination_number": 4.77, "oxygen_bond_angstrom": 1.92, "share_of_its_oxygens_on_Si": 0.04, "share_of_its_oxygens_on_Hf": 0.62}, "Ta": {"effective_coordination_number": 5.49, "oxygen_bond_angstrom": 1.974, "share_of_its_oxygens_on_Si": 0.0, "share_of_its_oxygens_on_Hf": 0.75}}, "Si_O_Si_bridges": 47, "oxygens_on_one_Si": 2, "O_O_bonds": 0}, "HSE06_on_that_structure": {"vacuum_step_hafnia_less_silica_eV": -1.908, "slab_gap_eV": 4.67}, "structure_from_the_learned_potentials": {"cell_angstrom": [10.5, 10.5, 30.0], "elements": "O O O O Si O O Si O O O Si O O Si O O Si O O O O O O O O O O Si O Si O Si O O Si O Si O O O O Si O Si O O Si O O Si Si Si O O Si O O O O O Si Si O Si Si O Si Si Si O O O O O O O O O O O Hf Hf O Hf Hf O O O O O O O O O O O O O Hf O Hf O Hf O O O Hf O O O O Hf O O O O O Hf O Hf O Hf Hf Hf Hf Hf Hf Hf Hf O O O Hf Hf O O Hf O O O Hf O Hf Nb O Ta Nb O Nb O O O O O O O O O Nb O O Ta O Nb O O Nb O O O O", "tags": "1011110101001111001100110100100110001000100101010101011100000001010010011121111122212121112221212222221212111222111122121121111121221222222211121111111111111111111111111111", "positions_angstrom": [[1.213, 2.005, 9.897], [8.316, 8.392, 5.509], [4.768, 4.386, 12.257], [1.536, 0.531, 15.734], [1.44, 2.095, 11.505], [4.822, 1.248, 18.946], [6.318, 6.711, 5.33], [4.219, 2.912, 12.695], [1.421, 1.264, 5.584], [7.303, 9.214, 9.766], [6.534, 1.057, 6.009], [5.37, 5.598, 6.022], [4.68, 9.321, 10.364], [4.417, 5.171, 9.693], [8.625, 9.263, 12.532], [0.172, 2.939, 12.11], [9.181, 1.003, 5.65], [1.27, 0.757, 8.881], [7.445, 10.361, 12.2], [8.015, 2.39, 11.842], [0.269, 9.429, 5.785], [5.67, 9.144, 5.817], [8.213, 7.696, 12.235], [3.259, 7.446, 9.188], [2.613, 5.385, 7.625], [6.62, 5.873, 11.114], [7.86, 4.992, 8.186], [8.038, 2.604, 7.367], [5.026, 5.566, 11.171], [3.978, 0.631, 5.785], [2.709, 4.539, 6.241], [9.044, 6.269, 10.067], [3.619, 8.11, 10.652], [3.137, 3.019, 6.538], [5.168, 0.045, 8.082], [8.206, 8.943, 8.409], [1.087, 9.902, 9.709], [0.126, 0.5, 6.168], [1.202, 4.577, 5.648], [2.591, 0.856, 7.954], [2.922, 2.685, 11.725], [9.595, 8.329, 7.83], [6.825, 8.054, 6.091], [4.277, 6.952, 11.573], [2.78, 1.459, 6.453], [6.229, 1.028, 10.235], [8.992, 4.563, 5.847], [8.156, 6.252, 11.46], [10.44, 6.802, 5.856], [5.498, 1.868, 12.552], [10.389, 5.257, 6.329], [1.089, 9.685, 11.322], [3.793, 6.082, 8.466], [1.449, 0.572, 12.087], [9.375, 3.665, 9.983], [6.802, 1.3, 11.731], [3.939, 5.173, 5.353], [8.042, 10.459, 7.844], [7.034, 8.044, 7.72], [0.086, 0.824, 7.78], [4.993, 6.322, 7.422], [9.786, 8.22, 6.215], [7.77, 4.099, 6.837], [10.071, 9.322, 11.764], [9.235, 4.966, 9.056], [5.856, 10.104, 9.541], [6.305, 4.276, 6.178], [5.329, 0.082, 6.459], [9.21, 3.472, 11.594], [7.97, 1.132, 6.732], [10.423, 5.112, 7.964], [2.288, 8.6, 11.48], [4.618, 2.991, 16.844], [9.839, 3.293, 20.989], [5.878, 7.02, 24.616], [7.3, 0.083, 20.743], [4.947, 8.996, 18.984], [4.714, 3.668, 21.026], [4.748, 0.007, 21.079], [2.192, 0.539, 18.289], [8.64, 1.768, 22.853], [1.92, 8.765, 24.242], [4.507, 0.016, 23.143], [7.462, 1.619, 18.789], [9.754, 3.518, 23.143], [6.307, 5.115, 20.464], [5.918, 5.263, 22.66], [7.122, 6.981, 20.498], [2.23, 6.043, 19.054], [7.873, 8.835, 19.094], [8.32, 7.014, 24.668], [3.068, 0.016, 24.666], [3.391, 5.267, 22.854], [1.752, 3.493, 16.82], [0.627, 7.018, 24.614], [4.674, 5.398, 19.124], [5.878, 3.516, 24.617], [0.67, 8.764, 22.657], [3.068, 3.516, 24.67], [1.92, 5.266, 24.242], [8.319, 0.015, 24.666], [7.172, 8.765, 24.243], [6.663, 4.093, 18.604], [1.92, 1.764, 24.242], [2.656, 8.558, 19.756], [0.668, 5.267, 22.656], [2.107, 0.251, 20.847], [0.867, 8.926, 20.602], [4.468, 6.792, 21.066], [3.391, 1.767, 22.853], [8.642, 8.765, 22.853], [8.64, 5.267, 22.852], [8.933, 7.026, 19.2], [8.556, 5.164, 19.739], [7.284, 3.26, 20.862], [3.488, 5.742, 16.866], [8.319, 3.518, 24.67], [5.918, 1.758, 22.66], [2.949, 2.035, 15.888], [0.668, 1.757, 22.658], [3.786, 7.33, 18.333], [10.004, 0.003, 20.942], [7.171, 1.764, 24.244], [6.285, 8.813, 20.516], [6.06, 1.67, 20.54], [3.188, 5.076, 20.546], [0.866, 1.976, 20.568], [5.412, 4.821, 17.201], [4.505, 3.517, 23.146], [5.746, 1.252, 17.09], [3.068, 7.016, 24.667], [5.919, 8.764, 22.66], [2.111, 3.427, 20.301], [9.757, 0.017, 23.141], [7.171, 5.266, 24.244], [3.391, 8.766, 22.853], [0.628, 3.518, 24.612], [4.506, 7.018, 23.143], [5.878, 0.017, 24.616], [0.627, 0.016, 24.614], [6.948, 10.004, 16.36], [8.877, 0.072, 19.19], [8.785, 4.924, 12.238], [9.756, 7.017, 23.141], [6.686, 8.049, 15.997], [7.163, 1.945, 15.804], [1.148, 9.706, 16.981], [9.684, 6.811, 15.977], [10.115, 7.367, 20.833], [8.575, 0.554, 15.464], [0.056, 9.218, 18.734], [8.241, 7.537, 14.953], [5.562, 7.99, 14.713], [5.612, 7.011, 17.301], [10.437, 6.198, 17.829], [8.223, 6.955, 17.269], [0.091, 8.51, 15.972], [10.021, 1.868, 19.051], [8.93, 9.828, 14.067], [3.45, 10.356, 19.508], [1.088, 6.103, 15.603], [6.765, 4.614, 15.744], [8.614, 3.301, 19.372], [3.596, 2.749, 14.184], [1.643, 5.311, 17.142], [4.236, 0.536, 16.198], [9.5, 0.224, 17.018], [8.407, 3.687, 15.728], [2.581, 8.506, 17.16], [9.373, 5.099, 15.047], [9.362, 2.158, 14.857], [9.027, 3.663, 17.441]]}, "structure_after_r2SCAN": {"cell_angstrom": [10.5, 10.5, 30.0], "elements": "O O O O Si O O Si O O O Si O O Si O O Si O O O O O O O O O O Si O Si O Si O O Si O Si O O O O Si O Si O O Si O O Si Si Si O O Si O O O O O Si Si O Si Si O Si Si Si O O O O O O O O O O O Hf Hf O Hf Hf O O O O O O O O O O O O O Hf O Hf O Hf O O O Hf O O O O Hf O O O O O Hf O Hf O Hf Hf Hf Hf Hf Hf Hf Hf O O O Hf Hf O O Hf O O O Hf O Hf Nb O Ta Nb O Nb O O O O O O O O O Nb O O Ta O Nb O O Nb O O O O", "tags": "1011110101001111001100110100100110001000100101010101011100000001010010011121111122212121112221212222221212111222111122121121111121221222222211121111111111111111111111111111", "positions_angstrom": [[1.262, 1.964, 9.943], [8.316, 8.392, 5.509], [4.766, 4.284, 12.214], [2.404, 0.026, 15.748], [1.464, 1.998, 11.558], [5.879, 0.636, 18.874], [6.318, 6.711, 5.33], [4.343, 2.788, 12.709], [1.421, 1.264, 5.584], [7.327, 9.177, 9.776], [6.534, 1.057, 6.009], [5.37, 5.598, 6.022], [4.721, 9.299, 10.376], [4.403, 5.137, 9.676], [8.726, 9.097, 12.447], [0.235, 2.923, 12.118], [9.181, 1.003, 5.65], [1.27, 0.757, 8.881], [7.614, 10.297, 12.265], [8.139, 2.303, 11.824], [0.269, 9.429, 5.785], [5.67, 9.144, 5.817], [8.178, 7.581, 12.23], [3.289, 7.442, 9.196], [2.613, 5.385, 7.625], [6.638, 5.734, 11.088], [7.86, 4.992, 8.186], [8.038, 2.604, 7.367], [5.037, 5.485, 11.15], [3.978, 0.631, 5.785], [2.709, 4.539, 6.241], [9.052, 6.24, 10.079], [3.675, 8.075, 10.66], [3.137, 3.019, 6.538], [5.168, 0.045, 8.082], [8.206, 8.943, 8.409], [1.169, 9.866, 9.657], [0.126, 0.5, 6.168], [1.202, 4.577, 5.648], [2.591, 0.856, 7.954], [2.966, 2.478, 11.881], [9.595, 8.329, 7.83], [6.825, 8.054, 6.091], [4.342, 6.902, 11.564], [2.78, 1.459, 6.453], [6.337, 0.962, 10.245], [8.992, 4.563, 5.847], [8.157, 6.15, 11.458], [10.44, 6.802, 5.856], [5.635, 1.782, 12.53], [10.389, 5.257, 6.329], [1.104, 9.587, 11.25], [3.793, 6.082, 8.466], [1.326, 0.463, 12.086], [9.41, 3.649, 9.962], [6.938, 1.205, 11.734], [3.939, 5.173, 5.353], [8.042, 10.459, 7.844], [7.034, 8.044, 7.72], [0.086, 0.824, 7.78], [4.993, 6.322, 7.422], [9.786, 8.22, 6.215], [7.77, 4.099, 6.837], [10.081, 9.119, 11.538], [9.235, 4.966, 9.056], [5.884, 10.076, 9.53], [6.305, 4.276, 6.178], [5.329, 0.082, 6.459], [9.279, 3.429, 11.566], [7.97, 1.132, 6.732], [10.423, 5.112, 7.964], [2.341, 8.559, 11.476], [5.515, 2.436, 16.804], [10.922, 2.712, 20.92], [6.975, 6.427, 24.56], [8.348, -0.501, 20.684], [5.985, 8.412, 18.917], [5.792, 3.07, 20.968], [5.814, -0.572, 21.015], [3.295, -0.033, 18.212], [9.738, 1.176, 22.798], [3.018, 8.173, 24.186], [5.604, -0.576, 23.087], [8.55, 1.075, 18.801], [10.852, 2.926, 23.087], [7.372, 4.523, 20.399], [7.016, 4.67, 22.604], [8.163, 6.402, 20.435], [3.253, 5.47, 19.049], [8.924, 8.25, 19.041], [9.417, 6.422, 24.613], [4.165, -0.577, 24.611], [4.489, 4.674, 22.799], [2.652, 2.923, 17.006], [1.724, 6.426, 24.558], [5.696, 4.815, 19.078], [6.975, 2.923, 24.562], [1.767, 8.172, 22.602], [4.166, 2.923, 24.614], [3.017, 4.673, 24.186], [9.416, -0.577, 24.611], [8.27, 8.172, 24.188], [7.666, 3.489, 18.556], [3.018, 1.171, 24.187], [3.709, 7.965, 19.727], [1.766, 4.674, 22.6], [3.161, -0.342, 20.799], [1.915, 8.336, 20.552], [5.533, 6.213, 21.016], [4.488, 1.175, 22.798], [9.74, 8.173, 22.798], [9.737, 4.674, 22.796], [9.954, 6.436, 19.149], [9.578, 4.58, 19.671], [8.357, 2.692, 20.83], [4.473, 5.174, 16.835], [9.416, 2.925, 24.614], [7.016, 1.165, 22.605], [3.756, 1.553, 15.91], [1.765, 1.165, 22.602], [4.808, 6.744, 18.284], [11.067, -0.588, 20.896], [8.268, 1.172, 24.189], [7.332, 8.235, 20.45], [7.125, 1.117, 20.468], [4.249, 4.476, 20.506], [1.928, 1.384, 20.502], [6.39, 4.219, 17.161], [5.603, 2.925, 23.091], [6.579, 0.642, 16.957], [4.166, 6.423, 24.612], [7.016, 8.171, 22.604], [3.195, 2.816, 20.272], [10.854, -0.576, 23.085], [8.268, 4.673, 24.189], [4.488, 8.174, 22.797], [1.725, 2.925, 24.556], [5.604, 6.425, 23.088], [6.976, -0.575, 24.56], [1.724, -0.576, 24.558], [7.819, 9.44, 16.396], [9.906, -0.501, 19.151], [8.829, 4.854, 12.24], [10.854, 6.424, 23.085], [7.705, 7.474, 15.97], [8.108, 1.418, 15.872], [2.127, 9.117, 16.929], [10.699, 6.247, 15.897], [11.164, 6.783, 20.763], [9.422, 0.023, 15.484], [1.137, 8.677, 18.677], [9.263, 6.987, 14.888], [6.57, 7.394, 14.704], [6.627, 6.412, 17.248], [11.47, 5.693, 17.785], [9.245, 6.378, 17.2], [1.123, 7.941, 15.852], [11.102, 1.267, 18.974], [9.284, 9.419, 13.968], [4.494, 9.759, 19.472], [2.061, 5.456, 15.555], [7.75, 4.043, 15.714], [9.68, 2.704, 19.315], [3.938, 2.591, 14.266], [2.632, 4.761, 17.144], [5.131, 0.07, 15.908], [10.42, -0.436, 16.974], [9.399, 3.141, 15.692], [3.583, 7.933, 17.12], [10.326, 4.534, 14.958], [10.276, 1.575, 14.841], [10.059, 3.12, 17.397]]}, "run_times": ["melt and quench of 2 cells with the learned potential PET-MAD, 64 runs (172 atoms): 2,526 to 6,703 s each on 4 vCPUs (AMD EPYC, Intel Xeon).", "r²SCAN relaxation, 128 runs (172 atoms): 105 to 1,336 s each on 16 vCPUs (AMD EPYC, Intel Xeon).", "HSE06 single point, 4 runs (172 atoms): 536 to 884 s each on 16 vCPUs (AMD EPYC)."]}